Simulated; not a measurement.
{"formula": "Li4US4", "space_group": "C2/m", "property": "altermagnetism and spin splitting", "method": {"name": "r²SCAN", "program": "dft", "known_error": "Its classing of a given order agreed with a second analysis for all 137 antiferromagnets in our tests, so it is as sure as the calculated order and structure."}, "notes": ["The values leave out spin–orbit coupling.", "The remaining notes are on the crystal's structure and ground state.", "A partly filled 5f shell has several states in r²SCAN, and a calculation can end in one that is up to 0.1 eV per atom above the lowest, with another gap and another ranking of the magnetic orders.", "The moments on uranium are the spins alone, without the orbital moment, which opposes the spin and is usually as large or larger. The real moments on uranium, and their order, may be quite different, or they may vanish.", "r²SCAN puts the filled 5f levels of uranium too high and the empty ones too low, so the real gap may be much wider than r²SCAN's.", "With spin–orbit coupling a gap in r²SCAN is usually too narrow, so it needn't be nearer the real one than the gap without.", "r²SCAN can choose the wrong magnetic order, or give one to a crystal that really has none."], "structure": {"cell": {"a": 12.56, "b": 3.92, "c": 9.346, "beta": 125.4}, "sites": [["Li", "4i", 0.2032, 0, 0.8164], ["Li", "4i", 0.3492, 0, 0.6235], ["U", "2a", 0, 0, 0], ["S", "4i", 0.2334, 0, 0.3066], ["S", "4i", 0.4188, 0, 0.1202]], "relaxed_in": "r²SCAN", "starting_structure": "a calculated one from the Alexandria database"}, "values": {"is_altermagnet": false, "largest_spin_moment_within_a_sphere_μB": 1.89}, "ground_state": {"method": "r²SCAN", "program": "dft", "energy_above_hull_meV_per_atom": 26, "magnetic_order": "antiferromagnetic"}, "notes_on_the_results": {"notes": ["In the calculated order, spins are parallel out to 3.92 Å, and opposed in all of the U–U pairs at 6.58 Å and in none at 7.84 Å. The real crystal's pattern can be another.", "It isn't an altermagnet, since a translation takes one spin's atoms to the other's, which makes the two spins' bands the same at every k-point. None of the orders that were searched is one."]}}